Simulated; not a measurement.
{"formula": "ZrIrIn", "space_group": "P-62m", "property": "relaxed structure and formation energy", "method": {"name": "r²SCAN", "program": "dft", "known_error": "On alloys and other crystals with few anions or none in our tests, it missed measured formation enthalpies by 0.05 eV per atom and volumes by 1.5% on average. Its competing phases and elements may have used any of our builds. Put on one zero, their energies agreed within 0.13 meV per atom in nine of ten, but about one magnetic run in fifty ended in another state."}, "notes": ["The values with spin–orbit coupling rest on a further run, with no atom moved and the spins started along c. All the others leave it out.", "The hull is built from a list of measured and predicted phases of these elements, in the same method. Most of those were relaxed by a learned potential and then loosely by DFT, which in a few left the potential's cell as it was.", "In our tests the cohesive energies of 22 transition metals missed by 0.4 eV per atom on average, and a compound carries its elements' errors in proportion.", "The states at the Fermi level are averaged over about 0.1 eV.", "A label such as Ir1 counts that element's sites, in the structure's order.", "The formation energy is relative to ω-Zr (lower in r²SCAN than its usual form), fcc Ir and tetragonal In.", "Our list of phases has no other structure of this formula, so none was compared."], "caution": "Some of these results are doubtful; see the notes after them.", "structure": {"cell": {"a": 7.683, "c": 3.324}, "sites": [["Zr", "3f", 0.3903, 0, 0], ["Ir", "1a", 0, 0, 0], ["Ir", "2d", "1/3", "2/3", 0.5], ["In", "3g", 0.7216, 0, 0.5]], "relaxed_in": "r²SCAN", "before_relaxation": {"source": "a guess, made by putting other elements into a known structure and scaling its cell", "space_group": "P-62m", "cell": {"a": 7.101, "c": 4.016}, "sites": [["Zr", "3f", 0.4153, 0, 0], ["Ir", "1a", 0, 0, 0], ["Ir", "2d", "1/3", "2/3", 0.5], ["In", "3g", 0.7672, 0, 0.5]]}}, "values": {"formation_energy_eV_per_atom": -0.728, "energy_above_hull_meV_per_atom": 4, "cohesive_energy_eV_per_atom": 5.8, "band_gap_eV": 0.0, "states_at_fermi_level_per_eV_per_atom": 0.29, "unenhanced_sommerfeld_coefficient_mJ_per_K2_per_mol_of_atoms": 0.69, "density_g_per_cm3": 11.68, "volume_Å3_per_atom": 18.88, "magnetic_order": "ferromagnetic", "kind_of_order_is_decided_in_this_method": false, "net_moment_μB_per_formula_unit": 0.08, "formation_energy_with_spin_orbit_eV_per_atom": -0.727, "band_gap_with_spin_orbit_eV": 0.0, "states_at_fermi_level_with_spin_orbit_per_eV_per_atom": 0.22, "dimensions_of_bonding": 3, "is_polar": false, "nearest_neighbours_Å": {"Ir–In": 2.71, "Zr–Ir": 2.9}, "neighbours": {"Zr": "5 Ir (4 at 2.90 and 1 at 3.00 Å), 6 In (2 at 3.04 and 4 at 3.15 Å) and 2 Zr at 3.32 Å", "Ir1": "6 In at 2.71 Å and 3 Zr at 3.00 Å", "Ir2": "3 In at 2.80 Å, 6 Zr at 2.90 Å and 2 Ir at 3.32 Å", "In": "4 Ir (2 at 2.71 and 2 at 2.80 Å), 6 Zr (2 at 3.04 and 4 at 3.15 Å) and 2 In at 3.32 Å"}, "lowest_mixture_of_other_formulas": [{"formula": "Zr3Ir2In3", "space_group": "P-62m", "share_of_atoms": 0.667, "formation_energy_eV_per_atom": -0.732, "structure_is_from": "OQMD"}, {"formula": "Ir2ZrIn", "space_group": "I4/mmm", "share_of_atoms": 0.333, "formation_energy_eV_per_atom": -0.729, "structure_is_from": "OQMD"}], "energy_above_that_mixture_meV_per_atom": 4}, "notes_on_the_results": {"notes": ["DFT reaches this structure both by itself and after a learned potential has taken the relaxation's first steps. No distortion of lower symmetry was looked for, except any that an order of spins or orbitals brings, so the crystal may be unstable against one.", "The crystal's relaxation moved far from the starting structure.", "The relaxed crystal is itself among the listed phases, one from OQMD.", "The magnetic order is undecided, since the lowest states are too close to rank with confidence. DFT often gives a metal weak moments that the real one lacks, so this one's may not be real.", "Its electrons could fill whole bands, but these overlap the next by at least 0.73 eV."]}, "run_times": {"relaxation_and_ground_state": ["The learned potential PET-MAD, first guess at the structure, which DFT may not use (9 atoms): 12 s on 4 vCPUs (Intel Xeon).", "r²SCAN single point, 14 runs: from 12 s (9 atoms, 275 k-points, light settings) to 82 s (9 atoms, 720 k-points, spin-polarised) on 4 vCPUs (Intel Xeon), summing to 8.2 min.", "r²SCAN single point, 7 runs (spin-polarised): from 24 s (36 atoms, 75 k-points, light settings) to 63 s (18 atoms, 198 k-points, light settings) on 16 vCPUs, summing to 4.8 min.", "r²SCAN relaxation (9 atoms, 275 k-points, spin-polarised, 5 steps): 23 s on 16 vCPUs (Intel Xeon).", "r²SCAN relaxation, 2 runs (9 atoms): 18 s (128 k-points, 2 steps) and 22 s (112 k-points, 8 steps) on 4 vCPUs (Intel Xeon).", "r²SCAN single point with band energies (9 atoms, 720 k-points, bands at 144 k-points, spin-polarised): 37 s on 16 vCPUs (Intel Xeon).", "r²SCAN single point with density of states (9 atoms, 144 k-points, 1,152-point k-mesh for the density of states, spin-polarised): 22 s on 16 vCPUs (Intel Xeon).", "r²SCAN+SOC single point with density of states (9 atoms, 144 k-points, 1,152-point k-mesh for the density of states): 52 s on 16 vCPUs (Intel Xeon).", "Together these used 2.5 vCPU-hours."]}}